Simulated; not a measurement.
{"material": "CuZn(110) on ZrO₂-ended BaZrO₃(001) (cubic perovskite structure)", "family": "metal films on oxides and halides", "design": {"metal": "CuZn(110)", "substrate": "BaZrO3(001):ZrO2"}, "interface": "CuZn(110) on ZrO₂-ended BaZrO₃(001) (cubic perovskite structure)", "metal_structure": "caesium chloride", "model": "A clean film on a clean face, at 0 K. It is strained to a common cell with at least six of its atoms to a layer, and never to a smaller one or a multiple of that, even where the two lattices match, so it usually meets the face at many different sites. The work of adhesion is the work to part them, or twice the metal's surface energy if that is less. The contact angle follows from it by the Young–Dupré equation.", "method": "r²SCAN+rVV10 with PAW at 450 eV, in the DFT code. The learned potential PET-MAD searched for the face's reconstruction and the film's placing, and DFT relaxed the lowest that it found, with the ceramic's lower half held and the film's outer layers rigid. There is no dipole correction. Each material's crystal and surface energy, and an insulator's band edges, were calculated once beforehand, and aren't among this design's timed runs.", "check_against_measurements": {"summary": "The work of adhesion was compared with published wetting, mostly read at second hand (Harding 1970, Ogino 1973, Li 1992, Gladkikh 2015, and others). Nearly all is of liquid drops, whose works were divided by 0.78, the median ratio of the liquids' measured tensions to the calculated surface energies. On 46 pairs, changes were 0.73 J/m² off, against 0.84 for predicting none, but changes of substrate alone were no better than predicting none, and Fe, Co and Ni on silica came out about 1 J/m² too low. So the least change is supported only for a change of metal. A single contact angle, fitted to all pairs, does better, at 0.60. Pairs that reacted in the laboratory were left out, though some are allowed here, such as Ti on MgO. The angle was not scored, and the height and the barrier are unchecked. Three pairs that were found later, on Y₂O₃ and BaTiO₃, were missed by 0.4 to 0.6 J/m², and leave those figures nearly as they are. Only 16 of the listed crystals were compared, so the rest are unchecked, as are films of Sb, Bi and compounds.", "properties": {"work of adhesion": {"bar": "missed, with an error in a change of 0.73 J/m² where at most 0.45 was allowed, and 73% of signs right where 80% were needed", "least_change_taken_as_resolved": "0.8 J/m²"}}, "failed": {"a work of adhesion's change between two substrates": "an error in a change of 0.68 J/m², against a bar of 0.45 and 0.60 for predicting no change"}}, "warnings": ["The film is perfectly ordered, and none of its elements is let gather at a face. Its contact angle is only formal."], "caution": "Some of these results are doubtful; see the notes after them.", "work_of_adhesion_J_per_m2": 0.98, "work_to_part_J_per_m2": 0.98, "work_to_part_before_sides_relax_J_per_m2": 1.38, "work_to_part_by_PET_MAD_J_per_m2": 0.7, "given_back_as_sides_relax_J_per_m2": {"film": 0.11, "ceramic": 0.29}, "contact_angle_degrees": 113, "metal_surface_energy_J_per_m2": 1.61, "ceramic_surface_energy_mean_of_both_faces_J_per_m2": 1.36, "first_layer_above_highest_ceramic_atom_angstrom": 2.47, "first_layer_to_nearest_ceramic_atom": {"Cu–Ba": {"least_angstrom": 4.88, "mean_angstrom": 5.23, "film_atoms": 6, "film_atoms_near_the_least": 3, "near_means_within_angstrom": 0.35}, "Cu–O": {"least_angstrom": 3.47, "mean_angstrom": 3.51, "film_atoms": 6, "film_atoms_near_the_least": 6, "near_means_within_angstrom": 0.35}, "Cu–Zr": {"least_angstrom": 2.87, "mean_angstrom": 3.33, "film_atoms": 6, "film_atoms_near_the_least": 3, "near_means_within_angstrom": 0.35}, "Zn–Ba": {"least_angstrom": 4.63, "mean_angstrom": 4.76, "film_atoms": 6, "film_atoms_near_the_least": 4, "near_means_within_angstrom": 0.35}, "Zn–O": {"least_angstrom": 2.12, "mean_angstrom": 2.52, "film_atoms": 6, "film_atoms_near_the_least": 4, "near_means_within_angstrom": 0.35}, "Zn–Zr": {"least_angstrom": 3.04, "mean_angstrom": 3.11, "film_atoms": 6, "film_atoms_near_the_least": 6, "near_means_within_angstrom": 0.35}}, "in_the_top_angstrom_of_a_cell_of_the_bare_face": "2 O and 1 Zr", "area_angstrom2": 70.3, "film_principal_strains": [0.0202, -0.0381], "angle_as_laid_between_film_shortest_in_plane_bond_and_face_shortest_repeat_degrees": 8.1, "k_mesh": [4, 2, 1], "electron_barrier_with_HSE06_edges_eV": 1.67, "ceramic_HSE06_gap_on_its_mesh_eV": 4.71, "barrier_range_over_the_middle_atoms_eV": 0.69, "barrier_definition": "The bulk's HSE06 conduction edge, lined up on the electrostatic potential at the slab's middle atoms, less the slab's r²SCAN+rVV10 Fermi level. The range is the span of those atoms' line-ups. That span is between single sites of a thin, relaxed slab, and isn't the mean's error. In 173 test designs the innermost atoms alone moved the mean by at most about 0.25 eV.", "bulk_HSE06_and_r2SCAN_edges_seconds_on_16_CPUs": 10, "crystals": ["CuZn is indexed in Pm-3m, with a = 2.906 Å, as DFT relaxed it. It started from the Crystallography Open Database's entry 9008814, which PET-MAD relaxed first."], "structure_relaxed_by_PET_MAD": {"cell_angstrom": [[4.193, 4.193, 0.0], [-8.387, 8.387, 0.0], [0.0, 0.0, 26.174]], "elements": ["Ba", "Ba", "Ba", "Ba", "O", "O", "O", "O", "Zr", "Zr", "Zr", "Zr", "O", "O", "O", "O", "O", "O", "O", "O", "Ba", "Ba", "Ba", "Ba", "O", "O", "O", "O", "Zr", "Zr", "Zr", "Zr", "O", "O", "O", "O", "O", "O", "O", "O", "Zn", "Zn", "Zn", "Zn", "Zn", "Zn", "Cu", "Cu", "Cu", "Cu", "Cu", "Cu", "Zn", "Zn", "Zn", "Zn", "Zn", "Zn", "Cu", "Cu", "Cu", "Cu", "Cu", "Cu", "Zn", "Zn", "Zn", "Zn", "Zn", "Zn", "Cu", "Cu", "Cu", "Cu", "Cu", "Cu", "Zn", "Zn", "Zn", "Zn", "Zn", "Zn", "Cu", "Cu", "Cu", "Cu", "Cu", "Cu"], "positions_angstrom": [[-0.001, 8.383, 5.616], [-4.195, 8.383, 5.616], [-4.195, 12.576, 5.616], [-0.001, 4.19, 5.616], [-2.095, 6.294, 5.5], [-6.288, 6.294, 5.5], [2.098, 2.1, 5.5], [-2.095, 2.1, 5.5], [-2.097, 6.29, 7.541], [-6.29, 6.29, 7.541], [2.097, 2.097, 7.541], [-2.097, 2.097, 7.541], [-4.193, 6.29, 7.541], [-4.193, 10.483, 7.541], [-0.0, 2.097, 7.541], [0.0, 6.29, 7.541], [-2.097, 4.193, 7.541], [-2.097, 8.387, 7.541], [-6.29, 8.387, 7.541], [2.097, 4.193, 7.541], [-4.201, 4.206, 9.741], [-4.196, 8.388, 9.842], [0.007, -0.006, 9.744], [0.0, 4.194, 9.656], [-2.203, 6.392, 9.716], [-6.29, 6.289, 9.826], [2.199, 1.998, 9.719], [-2.092, 2.098, 9.647], [-1.998, 6.193, 11.722], [-6.292, 6.289, 11.874], [-6.39, 10.584, 11.726], [-2.099, 2.099, 11.667], [-4.167, 6.239, 11.918], [-4.223, 10.526, 11.917], [-0.022, 2.11, 11.496], [0.019, 6.285, 11.487], [-2.086, 4.174, 11.495], [-2.07, 8.357, 11.912], [-6.326, 8.414, 11.904], [2.078, 4.216, 11.498], [-4.452, 10.801, 14.037], [-1.772, 8.129, 14.02], [-7.385, 13.519, 14.425], [-2.424, 12.822, 14.008], [0.27, 10.12, 14.024], [-5.182, 15.797, 14.43], [-4.896, 13.316, 14.616], [-2.084, 10.481, 14.732], [0.71, 7.606, 14.609], [-6.9, 11.046, 14.618], [-4.198, 8.361, 14.76], [-1.469, 5.706, 14.609], [-5.927, 12.203, 16.611], [-3.126, 9.442, 16.674], [-0.355, 6.626, 16.636], [-3.832, 14.31, 16.635], [-1.056, 11.491, 16.687], [1.744, 8.733, 16.604], [-3.496, 11.892, 16.283], [-0.684, 9.045, 16.278], [-6.286, 14.661, 16.529], [-5.573, 9.745, 16.392], [-2.804, 6.995, 16.386], [-8.381, 12.563, 16.542], [-4.541, 10.816, 18.619], [-1.745, 8.02, 18.619], [-7.336, 13.612, 18.619], [-2.444, 12.913, 18.619], [0.352, 10.117, 18.619], [-5.24, 15.708, 18.619], [-4.89, 13.262, 18.619], [-2.094, 10.467, 18.619], [0.701, 7.671, 18.619], [-6.987, 11.166, 18.619], [-4.191, 8.37, 18.619], [-1.396, 5.574, 18.619], [-5.938, 12.214, 20.674], [-3.143, 9.418, 20.674], [-0.347, 6.623, 20.674], [-3.842, 14.31, 20.674], [-1.046, 11.515, 20.674], [1.749, 8.719, 20.674], [-3.492, 11.864, 20.674], [-0.697, 9.069, 20.674], [-6.288, 14.66, 20.674], [-5.589, 9.768, 20.674], [-2.793, 6.972, 20.674], [-8.384, 12.563, 20.674]]}, "structure_relaxed_by_DFT": {"cell_angstrom": [[4.193, 4.193, 0.0], [-8.387, 8.387, 0.0], [0.0, 0.0, 26.174]], "elements": ["Ba", "Ba", "Ba", "Ba", "O", "O", "O", "O", "Zr", "Zr", "Zr", "Zr", "O", "O", "O", "O", "O", "O", "O", "O", "Ba", "Ba", "Ba", "Ba", "O", "O", "O", "O", "Zr", "Zr", "Zr", "Zr", "O", "O", "O", "O", "O", "O", "O", "O", "Zn", "Zn", "Zn", "Zn", "Zn", "Zn", "Cu", "Cu", "Cu", "Cu", "Cu", "Cu", "Zn", "Zn", "Zn", "Zn", "Zn", "Zn", "Cu", "Cu", "Cu", "Cu", "Cu", "Cu", "Zn", "Zn", "Zn", "Zn", "Zn", "Zn", "Cu", "Cu", "Cu", "Cu", "Cu", "Cu", "Zn", "Zn", "Zn", "Zn", "Zn", "Zn", "Cu", "Cu", "Cu", "Cu", "Cu", "Cu"], "positions_angstrom": [[-0.001, 8.383, 5.616], [-4.195, 8.383, 5.616], [-4.195, 12.576, 5.616], [-0.001, 4.19, 5.616], [-2.095, 6.294, 5.5], [-6.288, 6.294, 5.5], [2.098, 2.1, 5.5], [-2.095, 2.1, 5.5], [-2.097, 6.29, 7.541], [-6.29, 6.29, 7.541], [2.097, 2.097, 7.541], [-2.097, 2.097, 7.541], [-4.193, 6.29, 7.541], [-4.193, 10.483, 7.541], [0.0, 2.097, 7.541], [0.0, 6.29, 7.541], [-2.097, 4.193, 7.541], [-2.097, 8.387, 7.541], [-6.29, 8.387, 7.541], [2.097, 4.193, 7.541], [-4.206, 4.206, 9.734], [-4.194, 8.386, 9.834], [0.013, -0.013, 9.735], [0.001, 4.192, 9.645], [-2.22, 6.414, 9.708], [-6.29, 6.288, 9.824], [2.22, 1.974, 9.71], [-2.095, 2.095, 9.629], [-1.995, 6.188, 11.704], [-6.29, 6.287, 11.866], [-6.39, 10.583, 11.707], [-2.096, 2.097, 11.632], [-4.164, 6.246, 11.938], [-4.222, 10.515, 11.94], [-0.017, 2.106, 11.47], [0.018, 6.279, 11.468], [-2.085, 4.175, 11.467], [-2.06, 8.354, 11.941], [-6.33, 8.413, 11.938], [2.088, 4.21, 11.472], [-4.442, 10.817, 14.032], [-1.75, 8.129, 14.03], [-7.418, 13.534, 14.446], [-2.448, 12.822, 14.025], [0.252, 10.119, 14.026], [-5.162, 15.792, 14.451], [-4.934, 13.305, 14.589], [-2.092, 10.478, 14.74], [0.738, 7.632, 14.586], [-6.886, 11.068, 14.614], [-4.199, 8.368, 14.719], [-1.499, 5.684, 14.611], [-5.936, 12.21, 16.593], [-3.136, 9.43, 16.65], [-0.354, 6.629, 16.592], [-3.839, 14.312, 16.592], [-1.054, 11.509, 16.658], [1.746, 8.727, 16.59], [-3.51, 11.888, 16.298], [-0.679, 9.054, 16.294], [-6.29, 14.662, 16.509], [-5.577, 9.755, 16.349], [-2.809, 6.99, 16.347], [-8.384, 12.567, 16.547], [-4.54, 10.818, 18.577], [-1.745, 8.022, 18.577], [-7.336, 13.613, 18.577], [-2.444, 12.914, 18.577], [0.352, 10.119, 18.577], [-5.239, 15.71, 18.577], [-4.89, 13.264, 18.577], [-2.094, 10.468, 18.577], [0.701, 7.673, 18.577], [-6.986, 11.167, 18.577], [-4.191, 8.372, 18.577], [-1.395, 5.576, 18.577], [-5.938, 12.215, 20.632], [-3.143, 9.42, 20.632], [-0.347, 6.624, 20.632], [-3.842, 14.312, 20.632], [-1.046, 11.516, 20.632], [1.75, 8.721, 20.632], [-3.492, 11.866, 20.632], [-0.696, 9.07, 20.632], [-6.288, 14.662, 20.632], [-5.589, 9.769, 20.632], [-2.793, 6.974, 20.632], [-8.384, 12.565, 20.632]]}, "notes_on_the_results": {"warnings": ["The ceramic's top, from which the height is taken, is at its highest O, and 0.23 Å above the bare face's. Of the atoms in its outer 1 Å, 4 of 8 O have risen by 0.23 Å, 1 of 4 Zr has risen by 0.19 Å and 4 of 8 O have sunk by 0.24 Å. The rest have kept their heights within 0.1 Å."]}, "run_times": ["search of a film's placings with PET-MAD (88 atoms): 71 s on 16 vCPUs (AMD EPYC).", "r²SCAN+rVV10 relaxation of a slab, 5 runs (40 to 88 atoms): 42 to 188 s each on 16 vCPUs (AMD EPYC, Intel Xeon).", "r²SCAN+rVV10 levels of a slab (88 atoms): 74 s on 16 vCPUs (AMD EPYC)."]}